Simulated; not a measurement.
{"formula": "LiBrO4·H2O", "space_group": "C2/c", "property": "spin–orbit splittings at the band edges", "method": {"name": "r²SCAN with spin–orbit coupling", "program": "dft", "known_error": "In our tests on 11 semiconductors with no atom heavier than tellurium, r²SCAN's split-off energies were typically 5% under the measured ones (in Carrier and Wei, arXiv:cond-mat/0403409), while its gaps are usually too narrow, and its spin splittings have had only one test against measurement (Sakano et al., arXiv:1205.3005)."}, "notes": ["The bands, and so the gap, were made self-consistent with spin–orbit coupling, with no atom moved.", "The crystal has an inversion, which with time reversal keeps every level twofold, so no band's spins are split.", "Coordinates of k are in the reciprocal axes of the conventional cell.", "The remaining notes are on the crystal's structure and ground state.", "The gap in r²SCAN is typically 20 to 30% too narrow, by our tests."], "caution": "The crystal's structure or ground state is in some doubt; see the notes after the results.", "values": {"r²SCAN_gap_without_the_coupling_eV": 4.23, "r²SCAN_gap_with_the_coupling_eV": 4.23, "valence_top_at": "near k = (0.42, 0, −0.46)", "conduction_bottom_at": "Γ", "valence_spin_splitting_meV": 0, "valence_spin_splitting_coefficient_α_eV_Å": 0, "conduction_spin_splitting_meV": 0, "conduction_spin_splitting_coefficient_α_eV_Å": 0}, "structure": {"cell": {"a": 14.497, "b": 5.511, "c": 10.567, "beta": 111.68}, "sites": [["Li", "4c", 0.25, 0.25, 0], ["Li", "4e", 0, 0.5739, 0.25], ["H", "8f", 0.096, 0.4417, 1.0119], ["H", "8f", 0.1413, 0.3743, 0.441], ["Br", "8f", 0.1312, 0.058, 0.2123], ["O", "8f", 0.0634, 0.179, 0.6521], ["O", "8f", 0.0645, 0.3008, 0.158], ["O", "8f", 0.1209, 0.4572, 0.9386], ["O", "8f", 0.1715, 0.0557, 0.3779], ["O", "8f", 0.2239, 0.0621, 0.1619]], "relaxed_in": "r²SCAN", "starting_structure": "a measured one from the Crystallography Open Database"}, "ground_state": {"method": "r²SCAN", "program": "dft", "energy_above_hull_meV_per_atom": 171, "magnetic_order": "none"}, "notes_on_the_results": {"notes": ["Without the coupling, neither edge is a threefold level that lies clear of the other bands, so no split-off energy is given.", "The remaining notes are on the crystal's structure and ground state.", "Learned potentials relaxed some other structures of this formula and put them higher, and DFT didn't calculate them, so one may still be lower."]}, "run_times": {"this_property": ["r²SCAN+SOC single point with band energies (36 atoms, 30 k-points, with a search for the band edges over many further k-points): 48 s on 16 vCPUs (AMD EPYC)."]}}